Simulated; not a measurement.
{"material": "amorphous MgZrO₃ on GaN", "family": "amorphous insulators on GaN and silicon carbide", "design": {"channel": "GaN", "host": "Mg", "guest": "Zr", "share": 0.5, "nitrogen": 0}, "what": "one cell of amorphous MgZrO₃", "formula": "Mg22Zr22O66", "method": "Quenched from the melt with the learned potential PET-MAD, which also gave the vibrations, and relaxed with its cell in r²SCAN (our DFT code). The gap with vibrations is from one snapshot, so its difference from the gap at rest is noisy. A gap is at Γ. It passes over one filled level for every 20 anions, and up to as many empty ones that are spread over fewer than ten atoms. The optical permittivity is from r²SCAN in VASP.", "check_against_measurements": {"summary": "Barriers for holes were compared with 18 photoemission values from three groups, mostly of simple oxides on GaN. A change of insulator within one group's values was 0.63 eV off, against 1.03 eV for predicting no change, but among the metal oxides alone it was hardly better than predicting no change. Barriers for electrons failed the same check (1.6 eV off, no better than no change), and oxynitrides, the interface's own dipole and the other properties are unchecked.", "properties": {"barrier for holes": {"bar": "missed, with an error in a change of 0.63 eV, where 0.5 was allowed and predicting no change gives 1.03", "least_change_taken_as_resolved": "0.65 eV"}}, "failed": {"barrier for electrons": "an error in a change of 1.63 eV, against a bar of 0.50 and 1.60 for predicting no change"}}, "known_limit": "Against 12 measured cases on GaN and SiC, ten of this method's conduction edges were within about 0.8 eV, as often high as low. MgO's was about 3 eV too low, and that of an oxide of Al and Ti 1.5 eV too high. So a change in the barrier for electrons between insulators was no better than predicting none.", "caveats": ["By our own rule, a cell is partly crystallised if its cations' strongest Bragg peak is over half a perfect crystal's. Glassy ones have 0.15 to 0.4 of it, and some lie between.", "The hybrid's gaps of these glasses can miss those of real films by about 2 eV either way. Silica's is 9.9 eV against a measured 8.9 (Afanas'ev and Stesmans, 2000), and MgO's barriers on GaN are 2.3 eV for holes and 0.1 for electrons, against a measured 1.2 and 2.8 (Supardan and colleagues, 2019)."], "quench_ps": 14.1, "partly_crystallised": false, "density_g_cm3": 4.466, "optical_permittivity_zz": 3.836, "gap_ev": {"r2scan": 4.491, "hse06": 5.569, "dielectric_dependent_pbe0": 6.431, "dielectric_dependent_pbe0_with_vibrations": 5.83}, "cations": {"Mg": {"anions_around": 5.091, "median_bond_angstrom": 2.037}, "Zr": {"anions_around": 6.318, "median_bond_angstrom": 2.111}}, "largest_force_left_ev_angstrom": 0.038, "structure_from_learned_potential": {"lattice_angstrom": [[11.045, 0.0, 0.0], [0.0, 11.045, 0.0], [0.0, 0.0, 11.045]], "sites_fractional": [["O", 0.3454, 0.9983, 0.6342], ["Zr", 0.2763, 0.9085, 0.7863], ["O", 0.9607, 0.1745, 0.4622], ["O", 0.8162, 0.4645, 0.9502], ["O", 0.1409, 0.2309, 0.6593], ["Zr", 0.9469, 0.5241, 0.0668], ["Zr", 0.6219, 0.4043, 0.347], ["Zr", 0.5401, 0.9642, 0.6492], ["Mg", 0.8372, 0.71, 0.8387], ["O", 0.9375, 0.3919, 0.6954], ["Mg", 0.0977, 0.1019, 0.5456], ["O", 0.5458, 0.6036, 0.3021], ["O", 0.3568, 0.3805, 0.0605], ["O", 0.4174, 0.8144, 0.07], ["O", 0.0943, 0.976, 0.6725], ["O", 0.0999, 0.746, 0.2291], ["Mg", 0.4154, 0.645, 0.4155], ["O", 0.8862, 0.6223, 0.2106], ["Zr", 0.5328, 0.3416, 0.6301], ["O", 0.8931, 0.1329, 0.7211], ["Mg", 0.9367, 0.0264, 0.3408], ["Mg", 0.3806, 0.2788, 0.3964], ["Mg", 0.2234, 0.3872, 0.1747], ["O", 0.9201, 0.9118, 0.1868], ["O", 0.6992, 0.4676, 0.1895], ["O", 0.5846, 0.3388, 0.9634], ["O", 0.2631, 0.5529, 0.4551], ["Mg", 0.3133, 0.1838, 0.7], ["O", 0.2447, 0.9674, 0.1561], ["O", 0.169, 0.2205, 0.0908], ["Zr", 0.5955, 0.0974, 0.3505], ["Mg", 0.1967, 0.3888, 0.5174], ["O", 0.2011, 0.2944, 0.3447], ["O", 0.4854, 0.1938, 0.7491], ["O", 0.9617, 0.6955, 0.9741], ["Zr", 0.5896, 0.1656, 0.8993], ["O", 0.7838, 0.1987, 0.946], ["Mg", 0.7427, 0.8961, 0.4682], ["O", 0.7009, 0.0666, 0.5357], ["O", 0.5617, 0.255, 0.458], ["Mg", 0.2911, 0.2036, 0.9635], ["O", 0.8026, 0.3381, 0.4133], ["O", 0.4418, 0.6795, 0.5878], ["O", 0.7464, 0.7902, 0.3219], ["Zr", 0.8207, 0.0149, 0.8484], ["Mg", 0.4744, 0.2647, 0.1445], ["Mg", 0.8425, 0.3173, 0.825], ["Mg", 0.7299, 0.3247, 0.0846], ["O", 0.0873, 0.4956, 0.9342], ["O", 0.5661, 0.9776, 0.2126], ["O", 0.4498, 0.3895, 0.2797], ["Zr", 0.8068, 0.2042, 0.5712], ["O", 0.4501, 0.1329, 0.0143], ["Mg", 0.9347, 0.7744, 0.3137], ["Zr", 0.2822, 0.7807, 0.1838], ["O", 0.9812, 0.0198, 0.9566], ["O", 0.5073, 0.5774, 0.0028], ["O", 0.6339, 0.2412, 0.2229], ["Zr", 0.6108, 0.6408, 0.6416], ["O", 0.0674, 0.4619, 0.2107], ["O", 0.455, 0.8719, 0.8045], ["O", 0.1718, 0.8172, 0.935], ["O", 0.2798, 0.5891, 0.2053], ["Zr", 0.21, 0.1151, 0.2584], ["Mg", 0.6485, 0.5093, 0.9079], ["O", 0.5819, 0.4832, 0.5192], ["O", 0.1445, 0.5056, 0.6605], ["O", 0.1839, 0.0269, 0.4131], ["O", 0.0163, 0.1467, 0.2406], ["O", 0.9256, 0.9011, 0.4712], ["Zr", 0.1196, 0.6636, 0.8527], ["O", 0.974, 0.6631, 0.7275], ["Mg", 0.4252, 0.9878, 0.1125], ["Zr", 0.005, 0.8281, 0.6212], ["O", 0.2399, 0.0767, 0.8477], ["O", 0.0196, 0.2571, 0.8922], ["Zr", 0.9883, 0.1809, 0.0544], ["O", 0.3553, 0.3137, 0.5692], ["O", 0.9022, 0.3244, 0.1403], ["O", 0.3944, 0.1455, 0.2729], ["Zr", 0.1128, 0.3742, 0.7814], ["Zr", 0.9662, 0.3165, 0.3267], ["O", 0.8753, 0.867, 0.7569], ["O", 0.6827, 0.76, 0.0744], ["Mg", 0.0298, 0.8555, 0.0547], ["O", 0.2868, 0.3268, 0.8321], ["Zr", 0.7321, 0.925, 0.1596], ["O", 0.5251, 0.4794, 0.7598], ["O", 0.6442, 0.8225, 0.6014], ["O", 0.3347, 0.7939, 0.3528], ["O", 0.656, 0.0389, 0.7722], ["O", 0.6657, 0.6699, 0.8214], ["Mg", 0.332, 0.9361, 0.4592], ["Mg", 0.283, 0.6207, 0.6355], ["Zr", 0.1299, 0.5917, 0.337], ["Mg", 0.4431, 0.5278, 0.1659], ["O", 0.502, 0.9826, 0.4639], ["Mg", 0.5372, 0.7559, 0.9494], ["O", 0.7824, 0.6034, 0.5771], ["Zr", 0.6997, 0.6518, 0.2144], ["O", 0.7057, 0.3004, 0.6936], ["O", 0.7631, 0.0355, 0.3155], ["O", 0.1846, 0.7645, 0.6915], ["Zr", 0.3974, 0.4666, 0.8999], ["Mg", 0.067, 0.1055, 0.7936], ["O", 0.0238, 0.6841, 0.4728], ["O", 0.0337, 0.4463, 0.4432], ["Zr", 0.9461, 0.5381, 0.5862], ["O", 0.704, 0.9915, 0.993], ["O", 0.2952, 0.5969, 0.832]]}, "structure_after_r2scan": {"lattice_angstrom": [[11.276, 0.011, -0.065], [0.011, 11.2, 0.055], [-0.065, 0.055, 10.593]], "sites_fractional": [["O", 0.3401, 0.9895, 0.6378], ["Zr", 0.2713, 0.9035, 0.7938], ["O", 0.9571, 0.1808, 0.4652], ["O", 0.8115, 0.4598, 0.9517], ["O", 0.1407, 0.228, 0.6592], ["Zr", 0.9367, 0.5264, 0.0727], ["Zr", 0.6296, 0.4084, 0.3543], ["Zr", 0.5278, 0.9547, 0.6586], ["Mg", 0.8333, 0.7019, 0.8275], ["O", 0.9322, 0.3922, 0.6928], ["Mg", 0.089, 0.098, 0.5474], ["O", 0.5479, 0.6084, 0.3115], ["O", 0.3542, 0.3825, 0.0711], ["O", 0.4212, 0.8228, 0.0712], ["O", 0.091, 0.9704, 0.68], ["O", 0.099, 0.7498, 0.2208], ["Mg", 0.4064, 0.6579, 0.4088], ["O", 0.8838, 0.6265, 0.221], ["Zr", 0.5343, 0.3318, 0.6386], ["O", 0.8917, 0.1315, 0.7138], ["Mg", 0.9089, 0.0374, 0.3462], ["Mg", 0.3681, 0.2773, 0.3845], ["Mg", 0.2008, 0.3772, 0.1489], ["O", 0.9132, 0.9055, 0.1775], ["O", 0.7052, 0.4765, 0.1946], ["O", 0.5868, 0.3316, 0.9765], ["O", 0.2633, 0.5579, 0.4582], ["Mg", 0.3106, 0.1777, 0.6973], ["O", 0.2485, 0.9738, 0.1491], ["O", 0.1593, 0.2164, 0.0816], ["Zr", 0.6182, 0.1011, 0.3447], ["Mg", 0.2023, 0.3935, 0.5195], ["O", 0.194, 0.2978, 0.3374], ["O", 0.4792, 0.1873, 0.7545], ["O", 0.9566, 0.6897, 0.9706], ["Zr", 0.5988, 0.1637, 0.8992], ["O", 0.7898, 0.1946, 0.9618], ["Mg", 0.7583, 0.8751, 0.4968], ["O", 0.7502, 0.0573, 0.4808], ["O", 0.6122, 0.2497, 0.4822], ["Mg", 0.2943, 0.1939, 0.9661], ["O", 0.8188, 0.3586, 0.4257], ["O", 0.4407, 0.6741, 0.5905], ["O", 0.7485, 0.8067, 0.3253], ["Zr", 0.82, 0.0074, 0.8273], ["Mg", 0.4784, 0.2709, 0.141], ["Mg", 0.8426, 0.3167, 0.8321], ["Mg", 0.7333, 0.326, 0.0945], ["O", 0.083, 0.4898, 0.9412], ["O", 0.5745, 0.9727, 0.222], ["O", 0.4602, 0.3913, 0.295], ["Zr", 0.7974, 0.2144, 0.5647], ["O", 0.4579, 0.1324, 0.0133], ["Mg", 0.939, 0.7802, 0.3122], ["Zr", 0.2795, 0.7891, 0.1705], ["O", 0.9725, 0.0132, 0.9476], ["O", 0.5019, 0.5736, 0.0077], ["O", 0.6309, 0.254, 0.2328], ["Zr", 0.6075, 0.6347, 0.6379], ["O", 0.0692, 0.4717, 0.2044], ["O", 0.4478, 0.8635, 0.8117], ["O", 0.1719, 0.8038, 0.9485], ["O", 0.2864, 0.6048, 0.2101], ["Zr", 0.2036, 0.1151, 0.2504], ["Mg", 0.6431, 0.5026, 0.9172], ["O", 0.5912, 0.4764, 0.5308], ["O", 0.1432, 0.5041, 0.6698], ["O", 0.1929, 0.0406, 0.4195], ["O", 0.0168, 0.1384, 0.2427], ["O", 0.9364, 0.8998, 0.465], ["Zr", 0.117, 0.653, 0.8557], ["O", 0.9746, 0.6588, 0.724], ["Mg", 0.4302, 0.9943, 0.1254], ["Zr", 0.0138, 0.8212, 0.6174], ["O", 0.2382, 0.0704, 0.8519], ["O", 0.0098, 0.252, 0.8941], ["Zr", 0.9637, 0.1699, 0.0578], ["O", 0.362, 0.3075, 0.5633], ["O", 0.9051, 0.3266, 0.1496], ["O", 0.3899, 0.1486, 0.2629], ["Zr", 0.1074, 0.3661, 0.785], ["Zr", 0.9771, 0.3174, 0.3324], ["O", 0.8644, 0.8587, 0.7354], ["O", 0.6806, 0.756, 0.0731], ["Mg", 0.0242, 0.8443, 0.0538], ["O", 0.2814, 0.3253, 0.8363], ["Zr", 0.7341, 0.9279, 0.1459], ["O", 0.5193, 0.472, 0.765], ["O", 0.6313, 0.8194, 0.6037], ["O", 0.3364, 0.8107, 0.3485], ["O", 0.6601, 0.048, 0.7412], ["O", 0.6645, 0.6585, 0.821], ["Mg", 0.3418, 0.9551, 0.4506], ["Mg", 0.2826, 0.6204, 0.6388], ["Zr", 0.133, 0.5969, 0.3315], ["Mg", 0.4385, 0.5274, 0.1766], ["O", 0.5074, 0.0127, 0.4765], ["Mg", 0.5335, 0.7498, 0.9533], ["O", 0.7835, 0.6185, 0.5675], ["Zr", 0.6997, 0.6607, 0.2275], ["O", 0.7008, 0.2895, 0.7187], ["O", 0.7751, 0.0805, 0.2389], ["O", 0.1838, 0.7604, 0.6944], ["Zr", 0.3923, 0.4654, 0.9021], ["Mg", 0.066, 0.1006, 0.8023], ["O", 0.027, 0.6837, 0.47], ["O", 0.0432, 0.4509, 0.4437], ["Zr", 0.9401, 0.5365, 0.5781], ["O", 0.6928, 0.9885, 0.9688], ["O", 0.2923, 0.5961, 0.8398]]}, "run_times": ["r²SCAN and HSE06 on the channel's crystal in our DFT code (4 atoms): 11 s on 16 vCPUs (Intel Xeon).", "melt, quench and vibrations of the glass with PET-MAD, 6 runs (110 atoms): 1,913 to 2,056 s each on 4 vCPUs (AMD EPYC).", "r²SCAN relaxation of the glass in our DFT code, 6 runs (110 atoms): 125 to 583 s each on 16 vCPUs (AMD EPYC).", "levels of the glass in our DFT code, once with HSE06 and twice with dielectric-dependent PBE0, 6 runs (110 atoms): 225 to 669 s each on 16 vCPUs (AMD EPYC).", "melt and quench of the insulator on the channel with PET-MAD, 10 runs (292 atoms): 703 to 1,787 s each on 16 vCPUs (AMD EPYC, Intel Xeon).", "r²SCAN relaxation of the stack in our DFT code, 10 runs (382 atoms): 363 to 659 s each on 16 vCPUs (AMD EPYC, Intel Xeon)."]}